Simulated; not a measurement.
{"formula": "AgCuGa2Te2Se2", "space_group": "C2", "property": "self-trapping of a carrier as a small polaron", "of": {"carrier": "hole"}, "method": {"name": "r²SCAN+rVV10 supercell at one k-point, searched from several distortions in PBEsol, with the carrier's self-interaction avoided by taking its energy from an orbital of the distorted, neutral cell and its forces from a run with a twentieth of it", "program": "VASP 6.6.1, with our DFT code for the permittivities", "known_error": "In 34 cases in oxides and halides, of which only three were free holes, it agreed with measurement on whether a carrier traps itself."}, "notes": ["A starting distortion around a single atom was calculated for Cu, Te and Se, and for no other element.", "Only a few of the crystal's bonds and sites were distorted, so a trap elsewhere isn't ruled out.", "The values leave out spin–orbit coupling.", "The remaining notes are on the crystal's structure and ground state.", "r²SCAN+rVV10 puts Cu's and Ag's filled d levels too high, so such a compound's gap is typically 0.6 to 1.1 eV too narrow, and can close.", "With spin–orbit coupling a gap in r²SCAN+rVV10 is usually too narrow, so it needn't be nearer the real one than the gap without."], "structure": {"cell": {"a": 8.38, "b": 11.56, "c": 5.911, "beta": 134.21}, "sites": [["Ag", "2a", 0, 0, 0], ["Cu", "2b", 0, 0.7792, 0.5], ["Ga", "2a", 0, 0.5096, 0], ["Ga", "2b", 0, 0.2717, 0.5], ["Te", "4c", 0.2378, 0.6477, 0.9853], ["Se", "4c", 0.2315, 0.3855, 0.466]], "relaxed_in": "r²SCAN+rVV10", "starting_structure": "a calculated one from the Materials Project"}, "values": {"trapping_energy_eV": 0.0}, "ground_state": {"method": "r²SCAN+rVV10", "program": "our DFT code", "energy_above_hull_meV_per_atom": 34, "magnetic_order": "none"}, "notes_on_the_results": {"notes": ["The supercell has 48 atoms, and its images lie 11.1 Å apart. In that cell, at one mean-value k-point, away from Γ, VASP relaxed six starting distortions with PBEsol, in which none bound the hole, and then the likeliest of them with r²SCAN+rVV10. In r²SCAN+rVV10, at that k-point, the undistorted cell's highest filled orbital is 34% on Cu, 27% on Te, 22% on Se, 11% on Ag and 5% on Ga, counting only what lies within spheres about the atoms.", "No self-trapped hole was found. From the likeliest starting structure it spread too far to count as localised in both functionals, even when the forces that it exerts on the atoms were artificially increased. So the trapping energy is given as 0. A large polaron, wider than the cell, isn't ruled out."]}, "run_times": {"this_property": ["Our DFT code, r²SCAN single point, 2 runs (8 atoms): 11 s (48 k-points) and 45 s (200 k-points) on 4 vCPUs (Intel Xeon).", "Our DFT code, r²SCAN single point with band energies, 2 runs (8 atoms, 120 k-points): 23 s (bands at 5 k-points) and 39 s (bands at 180 k-points) on 4 vCPUs.", "Our DFT code, r²SCAN DFPT Γ-point phonons, permittivity and Born charges with their ground state (8 atoms, 200 k-points, further k-points of its own for the field's response): 2.9 min on 16 vCPUs (AMD EPYC)."]}}